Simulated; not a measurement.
{"formula": "Fr2CdSn", "space_group": "Cmcm", "property": "orbital make-up of the electronic states", "method": {"name": "r²SCAN, with Löwdin's projections of the states", "program": "our DFT code", "known_error": "In our tests on 61 crystals, our DFT code and VASP agreed within 0.05 eV on a centre and 1 point on a share nine times in ten, but another choice of orbitals often changes a share by 10 to 60% of itself, and typically moves a centre by 0.1 eV, or by 0.3 for an early metal's d and 0.7 for a metal's p."}, "notes": ["Our DFT code projects the states on free atoms' orbitals, made orthogonal by Löwdin's method, and our own script averages over energy, so counts and shares are approximate.", "A shell's centre is the mean energy of the middle 80% of its filled states, over all its element's atoms, and its marks are the means around their 10% and 90% points. Its count includes its share of the bonds, so a formally empty shell has one too.", "In our tests against measurement (in arXiv:1505.05245 and arXiv:2007.11150), r²SCAN put the d states of Zn and Cd 1.6 to 3.2 eV too high.", "Energies are from the valence-band top, and states are counted down to −17 eV. A shell may have gaps between its marks, so its centre is a mean and needn't be a level. Weight in a distant band can pull a mark far out, and the centre too.", "The shares of the highest filled and the lowest empty state are means over any states that are degenerate with them. Those within 0.3 eV can differ, since a flatter band nearby can outweigh that state.", "These states are calculated without spin–orbit coupling, which would split Sn 5p.", "The remaining notes are on the crystal's structure and ground state.", "Rough estimates, from structures that learned potentials relaxed, put some other structures of this formula higher, and DFT didn't calculate them.", "Nearly all the compounds of Fr from which the hull is built are copies of like elements' compounds, so a missing competing phase is likelier than usual."], "caution": "Some of these results are doubtful; see the notes after them.", "structure": {"cell": {"a": 12.312, "b": 8.844, "c": 7.181}, "sites": [["Fr", "8g", 0.1685, 0.3497, 0.25], ["Cd", "4a", 0, 0, 0], ["Sn", "4c", 0, 0.7608, 0.25]], "relaxed_in": "r²SCAN", "starting_structure": "a guess, made by putting other elements into another crystal's structure, with its cell estimated from like compounds, by learned potentials and a fit to DFT's volumes"}, "values": {"filled_shells": {"Cd 4d": {"electrons_per_atom": 10.0, "centre_eV": -8.89, "lower_mark_eV": -9.2, "upper_mark_eV": -8.7}, "Sn 5s": {"electrons_per_atom": 1.8, "centre_eV": -6.3, "lower_mark_eV": -8.1, "upper_mark_eV": -3.4}, "Sn 5p": {"electrons_per_atom": 3.9, "centre_eV": -1.03, "lower_mark_eV": -3.4, "upper_mark_eV": -0.2}}, "shares_within_0.3_eV_of_the_valence_band_top_percent": {"Sn 5p": 76, "Cd 4d": 1, "the rest": 24}, "shares_within_0.3_eV_of_the_conduction_band_bottom_percent": {"Sn 5p": 17, "Sn 5s": 1, "the rest": 82}, "shares_of_the_highest_filled_state_percent": {"Sn 5p": 79, "Cd 4d": 1, "the rest": 20}, "shares_of_the_lowest_empty_state_percent": {"Sn 5p": 13, "the rest": 87}}, "ground_state": {"method": "r²SCAN", "program": "our DFT code", "energy_above_hull_meV_per_atom": 0, "magnetic_order": "none"}, "notes_on_the_results": {"notes": ["The rest of the states lies in shells that aren't named, such as most elements' outer s, or in no orbital, as between the atoms. At the conduction-band bottom it is so large that the named shells are a poor description. Most metals' empty p shells aren't projected on, so their neighbours' counts and shares take in part of that weight.", "The remaining notes are on the crystal's structure and ground state.", "In r²SCAN, a gap as narrow as this crystal's is often half the real one, or less."]}, "run_times": {"this_property": ["Our DFT code, r²SCAN single point with density of states (8 atoms, 4×4×4 k-mesh, 8×8×8 k-mesh for the density of states): 41 s on 16 vCPUs (Intel Xeon)."]}}